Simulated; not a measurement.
{"formula": "CaLa2Au", "space_group": "Cmcm", "property": "plasma frequency and Fermi velocity", "method": {"name": "r²SCAN", "program": "The DFT code and BoltzTraP2 26.3.1", "known_error": "In our tests on 28 metals, its plasma frequencies missed the measured ones by 13% in the median and were mostly too high, most of all in the magnets Fe and FeSn, at 1.7 and 2.6 times the measured."}, "notes": ["BoltzTraP2 interpolated the bands from 359 irreducible k-points. The sums over the Fermi surface are at 300 K, without spin–orbit coupling. The plasma frequency is Drude's, unscreened. All electrons are taken to have one mean free path λ, which isn't calculated. Correlations that make electrons heavier are left out."], "values": {"plasma_frequency_eV": 2.36, "rms_fermi_velocity_1e5_m_per_s": 2.72, "resistivity_times_mean_free_path_1e-16_ohm_m2": 25.1, "lowest_plasma_frequency_eV": 1.81, "highest_plasma_frequency_eV": 2.62, "resistivity_times_mean_free_path_along_best_axis_1e-16_ohm_m2": 19.9, "resistivity_times_mean_free_path_along_worst_axis_1e-16_ohm_m2": 40.8}, "structure": {"cell": {"a": 4.969, "b": 12.409, "c": 8.515}, "sites": [["Ca", "4c", 0, 0.0486, 0.25], ["La", "8f", 0, 0.3564, 0.0397], ["Au", "4c", 0, 0.7857, 0.25]], "relaxed_in": "r²SCAN", "starting_structure": "a calculated one from the Alexandria database"}, "ground_state": {"method": "r²SCAN", "program": "dft", "energy_above_hull_meV_per_atom": 65, "magnetic_order": "none"}, "notes_on_the_results": {"notes": ["The plasma frequency is 2.62 eV along a, 2.56 along c and 1.81 along b, with a root mean square of 2.36. On their own k-mesh, these sums have 0.95 states per eV and atom at the Fermi level.", "The resistivity times λ is 19.9 × 10⁻¹⁶ Ω m² along a, 22.3 along c and 40.8 along b, with a harmonic mean of 25.1."]}, "run_times": {"this_property": ["r²SCAN single point with band energies (8 atoms, 192 k-points, bands at 66 k-points): 33 s on 4 vCPUs (Intel Xeon).", "r²SCAN single point with band energies, 4 runs (8 atoms, 192 k-points): from 11 s (bands at 359 k-points) to 17 s (bands at 320 k-points) on 16 vCPUs (AMD EPYC), summing to 57 s.", "BoltzTraP2, band interpolation and Boltzmann transport, 3 runs (8 atoms, 7 bands): from 3 s (144 irreducible k-points) to 4 s (359 irreducible k-points) on 4 vCPUs (AMD EPYC), summing to 11 s.", "Together these used 18 vCPU-minutes."]}}